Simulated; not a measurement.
{"formula": "La3AlVSe7", "space_group": "P6_3", "property": "piezoelectric response", "method": {"name": "r²SCAN+rVV10, from the Berry phases and stresses of strained cells, the Born charges and the vibrations at Γ, at 0 K, with those charges from Berry phases, and with the electronic permittivity in HSE06, in its magnetic order", "program": "dft", "known_error": "In our tests of r²SCAN on three crystals like wurtzite, d₃₃ was 2 to 20% from the measured one, and a soft crystal's coefficients, or those whose electrons' and atoms' parts largely cancel, can be much further off; none of those tests was on a magnet."}, "notes": ["Perturbation theory here doesn't take r²SCAN with spin, so the electronic permittivity, on which k² and g rest in part, is HSE06's. In our tests HSE06's electronic permittivity was 5% below the measured one in MnO, and 7 to 25% below PBEsol+U's in four oxides.", "The coefficients are the independent ones of one domain, in Voigt's notation, with x along a and y in the plane of a and b. e is for a held strain, and d for a free crystal. Both change sign in the inverted crystal.", "The remaining notes are on the crystal's structure and ground state.", "Without a U, the gap in r²SCAN+rVV10 of a compound with moments on an open d shell can be several times too narrow.", "r²SCAN+rVV10 can choose the wrong magnetic order, or give one to a crystal that really has none."], "values": {"largest_longitudinal_e_C_per_m2": 1.19, "largest_longitudinal_d_pC_per_N": 52.3, "largest_shear_d_pC_per_N": 58.5, "size_of_hydrostatic_d_pC_per_N": 7.0, "largest_longitudinal_g_mV_m_per_N": 247, "largest_thickness_coupling_k2_percent": 13.9, "largest_shear_thickness_coupling_k2_percent": 16.6, "largest_clamped_film_e31f_C_per_m2": 1.18, "largest_harvesting_figure_GPa": 8.3, "e_C_per_m2": {"e14": -0.06, "e15": 0.14, "e31": 0.24, "e33": -1.19}, "d_pC_per_N": {"d14": -1.8, "d15": 4.2, "d31": 22.6, "d33": -52.3}, "elastic_constants_GPa": {"C11": 91.2, "C12": 26.1, "C13": 46.2, "C33": 62.6, "C44": 34.2}}, "structure": {"cell": {"a": 10.468, "c": 6.445}, "sites": [["La", "6c", 0.1544, 0.3759, 0], ["Al", "2b", "1/3", "2/3", 0.4177], ["V", "2a", 0, 0, 0.315], ["Se", "2b", "1/3", "2/3", 0.7826], ["Se", "6c", 0.098, 0.2341, 0.5666], ["Se", "6c", 0.0915, 0.5684, 0.2777]], "relaxed_in": "r²SCAN+rVV10", "starting_structure": "a guess, made by putting other elements into another crystal's structure, and relaxing or resizing it with learned potentials"}, "ground_state": {"method": "r²SCAN+rVV10", "program": "dft", "energy_above_hull_meV_per_atom": 0, "magnetic_order": "antiferromagnetic"}, "notes_on_the_results": {"notes": ["The longitudinal e is largest in size along c, at −1.19 C/m². Of that, −0.13 comes from the electrons with the atoms held, and −1.06 from the atoms' shifts, to which the vibration at 74 cm⁻¹ (73% Se, 15% V and 10% La, by kinetic energy) gives −0.83.", "A plate's most nearly longitudinal thickness vibration has a coupling k² of up to 13.9%, with the plate's normal along c. Along it, the static permittivity with the cell held is 15.6, and the stiffness against stretching is 63 GPa. A shear thickness vibration's k² is up to 16.6%, with the normal along any direction 33° from c. Its motion is along (x, y, z) = (0.74, 0.01, −0.67) if the normal lies between x and z, with an e of 0.66 C/m² in size and a stiffness at zero field of 15.9 GPa. The static permittivity along that normal is 15.4.", "In a film that its substrate holds in the plane, the transverse coefficient e₃₁,f, which is the charge on its faces for a stretch in the plane, is up to 1.18 C/m² in size, with the film's normal along any direction 23° from c. With that normal, e₃₁,f is +1.18 C/m² for a stretch along (x, y, z) = (0.02, 1.00, −0.01) if the normal lies between x and z, against +0.74 for one across that. Of the +1.18, +0.15 comes from the electrons with the atoms held, and +1.03 from the atoms' shifts. The harvesting figure e₃₁,f²/ε is up to 8.3 GPa, with the normal along any direction 22° from c, where the film's relative permittivity is 18.9.", "In size, the largest longitudinal d is 52.3 pC/N, along c. The largest voltage coefficient g of a plate with electrodes on its faces, which is d over the free crystal's permittivity, both along its normal, is 247 mV m/N, along c. The largest shear coefficient of any cut is 58.5 pC/N in size, with the field along any direction 35° from c, and the shear in a plane that contains the field. The hydrostatic coefficient, which is the polarisation that an equal pressure on all sides gives, is 7.0 pC/N in size. For a field along the polar axis, in whichever sense gives the larger result, the least of the three principal strain coefficients is −22.6 pC/N.", "For comparison, the crystal was relaxed again and calculated wholly in PBEsol, with a U of 2.4 eV on V, without dispersion forces. Its volume there is 2.6% smaller. Its gap on the k-mesh is then 1.87 eV. That gives a largest longitudinal e of 1.42 C/m² and d of 102 pC/N, though a small error in the forces would change that d by more than a quarter. That relaxation, and any run in PBEsol with phonons or Berry phases, count in this record's times, but not in its values."]}, "run_times": {"this_property": ["r²SCAN+rVV10 finite-difference Γ-point phonons with their ground state (24 atoms, 45 k-points, spin-polarised): 48 min on 16 vCPUs (Intel Xeon).", "r²SCAN+rVV10 single point with Berry-phase polarisation, 30 runs (24 atoms, spin-polarised): from 44 s (45 k-points) to 3.0 min (80 k-points) on 16 vCPUs (Intel Xeon), summing to 45 min.", "HSE06 single point (24 atoms, 12 k-points, spin-polarised): 4.2 min on 16 vCPUs (Intel Xeon).", "HSE06 DFPT permittivity and Born charges with their ground state (24 atoms, 12 k-points, further k-points of its own for the field's response, spin-polarised): 32 min on 32 vCPUs (Intel Xeon).", "PBEsol+U single point (24 atoms, 36 k-points, spin-polarised): 72 s on 4 vCPUs (AMD EPYC).", "PBEsol+U single point (24 atoms, 96 k-points, spin-polarised): 36 s on 16 vCPUs (AMD EPYC).", "PBEsol+U relaxation (24 atoms, 36 k-points, spin-polarised, 6 steps): 40 s on 16 vCPUs (AMD EPYC).", "PBEsol+U single point with band energies, 3 runs (24 atoms, 96 k-points, spin-polarised): from 58 s (bands at 32 k-points) to 2.0 min (bands at 84 k-points) on 16 vCPUs (AMD EPYC), summing to 4.9 min.", "PBEsol+U DFPT Γ-point phonons, permittivity and Born charges with their ground state (24 atoms, 45 k-points, further k-points of its own for the field's response, spin-polarised): 8.1 min on 16 vCPUs (Intel Xeon).", "PBEsol+U single point with Berry-phase polarisation, 5 runs (24 atoms, 96 k-points, spin-polarised): 45 s to 3.7 min each on 16 vCPUs (Intel Xeon), summing to 8.7 min.", "Together these used 49 vCPU-hours."]}}